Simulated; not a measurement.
{"series": "The ions of WO(NH2)ₙ, in the gas", "what_changes": "the number of NH2 ligands, n", "about": "These values are gathered from the members' own records, and the series may have further members that aren't given here. A pair of members is compared in the methods that have both. The methods disagree on it if two put it in opposite orders, each by more than any stated margin, and it's otherwise too close to tell if one is within that margin. Signs are counted likewise. A percentage is null where the mean size is within the margin. Agreement between methods doesn't show that they're right.", "quantities": [{"quantity": "the vertical ionisation energy, in eV", "methods_and_checks": ["Single points in PySCF, in a triple-zeta basis with diffuse functions (quadruple zeta for CCSD(T)), on ωB97X-D3(BJ) structures, with a shared spin–orbit shift and, unless the value is vertical, zero-point energy. A member may never have been made. The check that follows covers only the members that are marked as within it. On 24 measured vertical ionisation energies of transition metals' compounds (d⁰ and d¹⁰ halides and oxides, metallocenes and two carbonyls), ωB97M-V is off by a mean of 0.22 eV (2.3%), which passes the limit of 5% that was set beforehand, as do its trends."], "members": [{"member": "WO", "note": "The methods disagree on the spin of WO: the singlet is lower in r²SCAN-D4, by up to 0.03 eV. The relaxed WO is taken as the triplet in every method.", "ωB97M-V": 8.09, "PBE0-D3(BJ)": 7.76, "r²SCAN-D4": 7.59, "B2GP-PLYP-D3(BJ)": 7.89, "CCSD(T)": 7.95}, {"member": "WO(NH2)", "ωB97M-V": 8.27, "PBE0-D3(BJ)": 8.32, "r²SCAN-D4": 8.24, "B2GP-PLYP-D3(BJ)": 8.13, "CCSD(T)": 8.22}, {"member": "WO(NH2)2", "ωB97M-V": 7.23, "PBE0-D3(BJ)": 7.02, "r²SCAN-D4": 6.88, "B2GP-PLYP-D3(BJ)": 7.05, "CCSD(T)": 7.12}], "agreement": {"margin": 0.05, "all methods": {"on_each_member's_sign": {"agree": 3, "disagree": 0}, "on_each_pair's_order": {"agree": 3, "disagree": 0}}, "PBE0-D3(BJ) against ωB97M-V": {"on_each_member's_sign": {"agree": 3, "disagree": 0}, "on_each_pair's_order": {"agree": 3, "disagree": 0}, "mean_difference": -0.163, "mean_absolute_difference_as_percent_of_the_mean_size": 2.5, "mean_absolute_difference_in_changes_between_members_as_percent_of_their_mean_size": 36.5}, "r²SCAN-D4 against ωB97M-V": {"on_each_member's_sign": {"agree": 3, "disagree": 0}, "on_each_pair's_order": {"agree": 3, "disagree": 0}, "mean_difference": -0.293, "mean_absolute_difference_as_percent_of_the_mean_size": 3.7, "mean_absolute_difference_in_changes_between_members_as_percent_of_their_mean_size": 45.2}, "B2GP-PLYP-D3(BJ) against ωB97M-V": {"on_each_member's_sign": {"agree": 3, "disagree": 0}, "on_each_pair's_order": {"agree": 3, "disagree": 0}, "mean_difference": -0.173, "mean_absolute_difference_as_percent_of_the_mean_size": 2.2, "mean_absolute_difference_in_changes_between_members_as_percent_of_their_mean_size": 5.8}, "CCSD(T) against ωB97M-V": {"on_each_member's_sign": {"agree": 3, "disagree": 0}, "on_each_pair's_order": {"agree": 3, "disagree": 0}, "mean_difference": -0.1, "mean_absolute_difference_as_percent_of_the_mean_size": 1.3, "mean_absolute_difference_in_changes_between_members_as_percent_of_their_mean_size": 8.7}}}, {"quantity": "the adiabatic ionisation energy, in eV", "methods_and_checks": ["Single points in PySCF, in a triple-zeta basis with diffuse functions (quadruple zeta for CCSD(T)), on ωB97X-D3(BJ) structures, with a shared spin–orbit shift and, unless the value is vertical, zero-point energy. A member may never have been made. Each ion has the lowest form that any start reached. Other isomers weren't searched for, and may lie lower. The check that follows covers only the members that are marked as within it. On 23 measured adiabatic ionisation energies of transition metals' compounds (small oxides, carbonyls, Cp compounds and three monofluorides), ωB97M-V is off by a mean of 0.22 eV (2.9%), which passes the limit of 5% that was set beforehand, as do its trends."], "members": [{"member": "WO", "note": "The methods disagree on the spin of WO: the singlet is lower in r²SCAN-D4, by up to 0.03 eV. The relaxed WO is taken as the triplet in every method.", "ωB97M-V": 8.07, "PBE0-D3(BJ)": 7.74, "r²SCAN-D4": 7.58, "B2GP-PLYP-D3(BJ)": 7.88, "CCSD(T)": 7.96}, {"member": "WO(NH2)", "note": "The singlet of WO(NH2)⁺ lies too close to its triplet to be sure of its spin.", "ωB97M-V": 7.7, "PBE0-D3(BJ)": 7.67, "r²SCAN-D4": 7.6, "B2GP-PLYP-D3(BJ)": 7.54, "CCSD(T)": 7.68}, {"member": "WO(NH2)2", "ωB97M-V": 7.17, "PBE0-D3(BJ)": 6.97, "r²SCAN-D4": 6.85, "B2GP-PLYP-D3(BJ)": 7.04, "CCSD(T)": 7.12}], "agreement": {"margin": 0.05, "all methods": {"on_each_member's_sign": {"agree": 3, "disagree": 0}, "on_each_pair's_order": {"agree": 2, "disagree": 0, "too_close_to_tell": 1}}, "PBE0-D3(BJ) against ωB97M-V": {"on_each_member's_sign": {"agree": 3, "disagree": 0}, "on_each_pair's_order": {"agree": 3, "disagree": 0}, "mean_difference": -0.187, "mean_absolute_difference_as_percent_of_the_mean_size": 2.4, "mean_absolute_difference_in_changes_between_members_as_percent_of_their_mean_size": 33.3}, "r²SCAN-D4 against ωB97M-V": {"on_each_member's_sign": {"agree": 3, "disagree": 0}, "on_each_pair's_order": {"agree": 2, "disagree": 0, "too_close_to_tell": 1}, "mean_difference": -0.303, "mean_absolute_difference_as_percent_of_the_mean_size": 4.0, "mean_absolute_difference_in_changes_between_members_as_percent_of_their_mean_size": 43.3}, "B2GP-PLYP-D3(BJ) against ωB97M-V": {"on_each_member's_sign": {"agree": 3, "disagree": 0}, "on_each_pair's_order": {"agree": 3, "disagree": 0}, "mean_difference": -0.16, "mean_absolute_difference_as_percent_of_the_mean_size": 2.1, "mean_absolute_difference_in_changes_between_members_as_percent_of_their_mean_size": 6.7}, "CCSD(T) against ωB97M-V": {"on_each_member's_sign": {"agree": 3, "disagree": 0}, "on_each_pair's_order": {"agree": 3, "disagree": 0}, "mean_difference": -0.06, "mean_absolute_difference_as_percent_of_the_mean_size": 0.8, "mean_absolute_difference_in_changes_between_members_as_percent_of_their_mean_size": 10.0}}}, {"quantity": "the adiabatic electron affinity, in eV", "methods_and_checks": ["Single points in PySCF, in a triple-zeta basis with diffuse functions (quadruple zeta for CCSD(T)), on ωB97X-D3(BJ) structures, with a shared spin–orbit shift and, unless the value is vertical, zero-point energy. A member may never have been made. Each ion has the lowest form that any start reached. Other isomers weren't searched for, and may lie lower. The check that follows covers only the members that are marked as within it. On 36 measured adiabatic electron affinities of transition metals' compounds (mostly oxides and carbonyls, with only two halides), ωB97M-V is off by a mean of 0.20 eV (9.8%), which passes the limit of 12% that was set beforehand, as do its trends."], "members": [{"member": "WO", "note": "It's within the check. The methods disagree on the spin of WO: the singlet is lower in r²SCAN-D4, by up to 0.03 eV. The relaxed WO is taken as the triplet in every method. The spin–orbit shift, which is only rough for a transition metal's ions, is 0.10 eV for this value.", "ωB97M-V": 0.99, "PBE0-D3(BJ)": 1.05, "r²SCAN-D4": 1.16, "B2GP-PLYP-D3(BJ)": 0.84, "CCSD(T)": 0.93}, {"member": "WO(NH2)", "note": "The methods disagree on the spin of WO(NH2)⁻: the singlet is lower in r²SCAN-D4, by up to 0.02 eV. The relaxed WO(NH2)⁻ is taken as the triplet in every method.", "ωB97M-V": 1.34, "PBE0-D3(BJ)": 1.08, "r²SCAN-D4": 0.96, "B2GP-PLYP-D3(BJ)": 1.24, "CCSD(T)": 1.31}, {"member": "WO(NH2)2", "ωB97M-V": 0.52, "PBE0-D3(BJ)": 0.53, "r²SCAN-D4": 0.48, "B2GP-PLYP-D3(BJ)": 0.5, "CCSD(T)": 0.6}], "agreement": {"margin": 0.05, "all methods": {"on_each_member's_sign": {"agree": 3, "disagree": 0}, "on_each_pair's_order": {"agree": 2, "disagree": 1}}, "PBE0-D3(BJ) against ωB97M-V": {"on_each_member's_sign": {"agree": 3, "disagree": 0}, "on_each_pair's_order": {"agree": 2, "disagree": 0, "too_close_to_tell": 1}, "mean_difference": -0.0633, "mean_absolute_difference_as_percent_of_the_mean_size": 11.6, "mean_absolute_difference_in_changes_between_members_as_percent_of_their_mean_size": 39.0}, "r²SCAN-D4 against ωB97M-V": {"on_each_member's_sign": {"agree": 3, "disagree": 0}, "on_each_pair's_order": {"agree": 2, "disagree": 1}, "mean_difference": -0.0833, "mean_absolute_difference_as_percent_of_the_mean_size": 20.7, "mean_absolute_difference_in_changes_between_members_as_percent_of_their_mean_size": 67.1}, "B2GP-PLYP-D3(BJ) against ωB97M-V": {"on_each_member's_sign": {"agree": 3, "disagree": 0}, "on_each_pair's_order": {"agree": 3, "disagree": 0}, "mean_difference": -0.09, "mean_absolute_difference_as_percent_of_the_mean_size": 9.5, "mean_absolute_difference_in_changes_between_members_as_percent_of_their_mean_size": 15.9}, "CCSD(T) against ωB97M-V": {"on_each_member's_sign": {"agree": 3, "disagree": 0}, "on_each_pair's_order": {"agree": 3, "disagree": 0}, "mean_difference": -0.00333, "mean_absolute_difference_as_percent_of_the_mean_size": 6.0, "mean_absolute_difference_in_changes_between_members_as_percent_of_their_mean_size": 17.1}}}, {"quantity": "the peak of the total cross section for ionisation by electrons, in Å²", "methods_and_checks": ["The binary-encounter-Bethe (BEB) model, on PySCF's Hartree–Fock orbitals with its threshold moved to DFT's ionisation energy, or on G₀W₀'s levels from ωB97X-D3(BJ). Both have core potentials beyond Ne. On 1 measured peak cross section of a transition metal's compound, BEB on Hartree–Fock's levels is off by 0.30 Å² (2.0%), but that is too few to judge."], "members": [{"member": "WO", "note": "The methods disagree on the spin of WO: the singlet is lower in r²SCAN-D4, by up to 0.03 eV. The relaxed WO is taken as the triplet in every method.", "BEB on Hartree–Fock's levels": 6.37, "BEB on G₀W₀'s levels": 7.66}, {"member": "WO(NH2)", "BEB on Hartree–Fock's levels": 8.66, "BEB on G₀W₀'s levels": 10.2}, {"member": "WO(NH2)2", "BEB on Hartree–Fock's levels": 11.4, "BEB on G₀W₀'s levels": 13.2}], "agreement": {"BEB on G₀W₀'s levels against BEB on Hartree–Fock's levels": {"on_each_member's_sign": {"agree": 3, "disagree": 0}, "on_each_pair's_order": {"agree": 3, "disagree": 0}, "mean_difference": 1.54, "mean_absolute_difference_as_percent_of_the_mean_size": 17.5, "mean_absolute_difference_in_changes_between_members_as_percent_of_their_mean_size": 10.1}}}, {"quantity": "the mean static electronic polarisability, in Å³", "methods_and_checks": ["ωB97M-V without its VV10 term, in PySCF, with all electrons in x2c-TZVPPall and diffuse functions. The polarisability is the electronic part alone, from the dipole in small static fields. The check that follows covers only the members that are marked as within it. On 16 measured polarisabilities (of hydrides, halides, three metallocenes and OsO4), ωB97M-V is off by a mean of 0.31 Å³ (3.6%), which passes the limit of 6% that was set beforehand, as do its trends."], "members": [{"member": "WO", "note": "The methods disagree on the spin of WO: the singlet is lower in r²SCAN-D4, by up to 0.03 eV. The relaxed WO is taken as the triplet in every method.", "ωB97M-V": 9.79}, {"member": "WO(NH2)", "ωB97M-V": 8.68}, {"member": "WO(NH2)2", "ωB97M-V": 10.1}]}]}